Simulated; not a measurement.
{"formula": "CsCuZrS3", "space_group": "Cmcm", "property": "refractive index and optical absorption", "method": {"name": "r²SCAN by independent particles, moved to HSE06's gap, without excitons, local fields, phonons or spin–orbit coupling", "program": "dft", "known_error": "In our tests on 54 crystals with direct gaps over 1.2 eV, it missed the refractive index measured below the gap by 3% on average, while Abbe numbers were about a quarter too high, and absorption near the edge was often only half the measured."}, "notes": ["The onsets share the error of HSE06's gap. In our tests on nine compounds of Cu with an early transition metal, HSE06 was usually too wide, by 0.3 eV on average, and in two such oxides of Ag it was within 0.25.", "The remaining notes are on the crystal's structure and ground state.", "r²SCAN puts Cu's and Ag's filled d levels too high, so such a compound's gap is typically 0.6 to 1.1 eV too narrow, and can close."], "caution": "Some of these results are doubtful; see the notes after them.", "values": {"refractive_index_at_long_wavelengths": 2.58, "electronic_permittivity": 6.66, "refractive_index_at_589_nm": 2.93, "refractive_index_at_589_nm_by_polarisation": {"along a": 2.92, "along b": 2.57, "along c": 3.27}, "birefringence_at_long_wavelengths": 0.412, "birefringence_at_589_nm": 0.695, "abbe_number": null, "onset_of_direct_absorption_at_1_per_μm_eV": 1.55, "onset_above_band_gap_eV": 0.03, "onset_of_direct_absorption_at_10_per_μm_eV": 2.63, "direct_absorption_at_589_nm_per_μm": 1.9, "efficiency_of_an_ideal_solar_cell_0.5_μm_thick_by_direct_absorption_percent": 28.2}, "structure": {"cell": {"a": 3.786, "b": 15.514, "c": 9.86}, "sites": [["Cs", "4c", 0, 0.258, 0.25], ["Cu", "4c", 0, 0.5338, 0.25], ["Zr", "4a", 0, 0, 0], ["S", "4c", 0, 0.9459, 0.25], ["S", "8f", 0, 0.3901, 0.5521]], "relaxed_in": "r²SCAN", "starting_structure": "a calculated one from the Alexandria database"}, "ground_state": {"method": "r²SCAN", "program": "dft", "energy_above_hull_meV_per_atom": 0, "magnetic_order": "none"}, "notes_on_the_results": {"notes": ["Every transition is moved up by 0.65 eV, which makes the least direct gap 1.52 eV, as in HSE06. That is also its band gap.", "The transition across r²SCAN's least direct gap, at Γ, is weak: its Kane energy 2|p|²/m is 0.14 eV, as a mean over polarisations (0.41 along a, 0.00 along b and 0.00 along c). The first transition at that point whose mean Kane energy is 1 eV or more lies 1.24 eV higher.", "Some polarisation reaches 1 per μm at 1.53 eV, and at 2.17 eV all of them do, a spread of 0.65 eV. By axis, it is first reached at 1.53 eV along a, 2.10 eV along b and 2.17 eV along c.", "Up to 9 eV, the mean ε₂, smoothed by 0.1 eV, has peaks of 11 at 3.4 eV and 7.3 at 6.5 eV.", "Light of 589 nm lies above the direct gap, so the index there is the real part of a complex one, which we haven't tested and which can change fast with the wavelength. The mean index rises by 0.3850 from 656 to 486 nm, for an Abbe number of 5.0, which doesn't count, since the crystal absorbs at or near those wavelengths.", "Sunlight (AM1.5G) offers 28.3 mA/cm² above the band gap of 1.52 eV, of which a film 500 nm thick on a mirror, with no reflection at its front, absorbs 25.1. With only the radiative loss of a perfect absorber with that gap, a film's efficiency would be 28.2%."]}, "run_times": {"this_property": ["HSE06 single point with band energies (12 atoms, 81 k-points, bands at 5 k-points): 31 s on 16 vCPUs (AMD EPYC).", "r²SCAN single point with independent-particle optics, 2 runs (12 atoms, 120 k-points): 14 s (1 k-point for the optics, 29 empty bands) and 5.0 min (64 empty bands, k·p interpolation between the k-points) on 4 vCPUs (AMD EPYC).", "Together these used 29 vCPU-minutes."]}}